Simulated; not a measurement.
{"reaction": "Ir(acac)(cod) → Ir(acac) + cod", "what": "Loss of cod from (acetylacetonato)(1,5-cyclooctadiene)iridium as a neutral molecule, in the gas", "ligands": {"acac": "acetylacetonato", "cod": "1,5-cyclooctadiene"}, "about": "Each species is calculated as one uncharged molecule in vacuum, in its lowest form found, whatever its form in a real solid, liquid or vapour. Molecules are chosen to fill series, and some have never been made.", "series": ["Loss of cod from M(acac)(cod) as a neutral molecule, in the gas", "Loss of L from Ir(acac)L as a neutral molecule, in the gas", "Loss of cod from Ir(cod)Z as a neutral molecule, in the gas"], "method": {"program": "The DFT code, in Gaussian basis sets, with all electrons and scalar relativity (X2C).", "structures": "Shapes, conformers and spins were searched with the learned potential OrbMol-v2. The lowest few of each spin were then relaxed in PBE0-D3(BJ), which also gave the harmonic vibrations. That used x2c-TZVPPall on C and H, and the energies' basis on other atoms.", "energies": "Single points on those structures, each with a search for lower electronic states, in x2c-TZVPPall (quadruple zeta from K on) with added diffuse functions, and with no counterpoise correction. Open shells are unrestricted, and so is a singlet where that lowers it. Each species has the spin that is lowest in ωB97M-V, which is the main method. ωB97M(2) is a double hybrid. Its second-order term can fail badly for a partly filled d shell, above all in the first row.", "CCSD(T)": "On restricted Hartree–Fock orbitals, in x2c-TZVPPall, plus MP2's change on going to x2c-QZVPPall with added diffuse functions. Hf to Hg instead have cc-pwCVTZ-PP and cc-pwCVQZ-PP, with core potentials. The valence is correlated, with any shells just under it, and the rest is frozen. It isn't extrapolated to a complete basis.", "thermal_terms": "An ideal gas at 1 bar, of rigid rotors with PBE0-D3(BJ)'s unscaled harmonic vibrations. The entropy of modes under about 100 cm⁻¹ is damped by Grimme's formula. Only one conformer counts, so entropies and free energies of floppy molecules are rough. All the methods share these terms, and the spin–orbit shift.", "charges_and_bond_orders": "Intrinsic charges and spin populations come from the DFT code's own form of intrinsic atomic orbitals, and bond orders are Wiberg–Mayer indices in similar orbitals.", "spin_orbit_coupling": "Its shift is that of self-consistent two-component PBE0, in a triple-zeta basis with spin–orbit core potentials on heavy atoms. A light degenerate radical has its first-order lowering instead, and a free F, Cl or Br atom has its hydride's shift plus that lowering (an atom's from the DFT code's built-in PBE atom)."}, "check_against_measurements": "This reaction counts as unchecked, as the check had too few cases like it. On 25 measured binding enthalpies of neutral ligands (mostly CO on transition metals, and amines and ethers on group 13), ωB97M-V is off by a mean of 13 kJ/mol (12%), and misses the marks that were set beforehand.", "check_of_the_search": "Of 139 random reactions that were searched again, with 2.5 times the effort and other random starts, 0 of 263 species and 2 of 32 saddles came out over 4 kJ/mol lower. The largest fall in a barrier was 41 kJ/mol (13%). The reaction enthalpies moved by a mean of 0.1 kJ/mol (0.04%). That leaves out 1 whose repeat hadn't ended.", "products_less_reactants": {"enthalpy_at_298_K_kJ_per_mol": {"ωB97M-V": 478.2, "PBE0-D3(BJ)": 491.6, "r²SCAN-D4": 494.8, "ωB97M(2)": 515.3, "CCSD(T)": 496.0}, "agreement": "The 5 values agree on its sign. They span 37 kJ/mol, or 8% of ωB97M-V's.", "its_parts_kJ_per_mol": {"ωB97M-V electronic energy": 495.3, "spin–orbit shift": -11.5, "PBE0-D3(BJ) zero-point energy": -7.9, "heating to 298 K": 2.4}, "PBE0-D3(BJ)_entropy_at_298_K_J_per_mol_K": 214, "ωB97M-V_Gibbs_energy_at_1_bar_kJ_per_mol": {"298 K": 414, "500 K": 370, "700 K": 326}, "D3(BJ)_dispersion's_part_of_PBE0's_value_kJ_per_mol": 24.2}, "the_broken_bond_in_PBE0-D3(BJ)": {"ligand": "cod", "binds": "by 4 of its 4 possible donor atoms", "distances_Å": {"Ir–C": [2.08, 2.08, 2.092, 2.093]}, "sum_of_those_bonds'_orders": 2.37, "ligand's_intrinsic_charge_e": -0.25, "ligand's_Bader_charge_e": -0.17, "electronic_energy_to_part_the_unrelaxed_fragments_kJ_per_mol": 676, "their_relaxation_afterwards_kJ_per_mol": {"the rest": -44, "the ligand": -122}}, "ceilings_on_the_rate": {"method": "A rough ceiling, as no path was searched: the equilibrium constant, times the rate at which the two products would rejoin if every collision of hard spheres 5 Å across did so, and at most kT/h. A barrier to rejoining, a change of spin or the need to line up makes the real rate lower, perhaps by powers of ten. It's the forward rate alone, in the high-pressure limit, so a small molecule at a reactor's pressure can be far slower, and a surface far faster. The rates aren't checked against measurements, and an error of 10 kJ/mol changes one 8-fold at 300 °C. The methods share their entropies, whose error can be tenfold too, and isn't in the spread.", "200 °C": {"log10_of_the_rate_per_s": {"ωB97M-V": -31.8, "PBE0-D3(BJ)": -33.3, "r²SCAN-D4": -33.7, "ωB97M(2)": -35.9, "CCSD(T)": -33.8}, "spread_across_methods_in_powers_of_ten": 4.1, "in_ωB97M-V": {"set_by": "the products' parting", "ΔH_kJ_per_mol": 477, "log10_of_the_prefactor_of_exp(−ΔH/RT)_per_s": 20.8}}, "300 °C": {"log10_of_the_rate_per_s": {"ωB97M-V": -22.7, "PBE0-D3(BJ)": -23.9, "r²SCAN-D4": -24.2, "ωB97M(2)": -26.0, "CCSD(T)": -24.3}, "spread_across_methods_in_powers_of_ten": 3.4, "in_ωB97M-V": {"set_by": "the products' parting", "ΔH_kJ_per_mol": 475, "log10_of_the_prefactor_of_exp(−ΔH/RT)_per_s": 20.7}}, "400 °C": {"log10_of_the_rate_per_s": {"ωB97M-V": -16.2, "PBE0-D3(BJ)": -17.2, "r²SCAN-D4": -17.5, "ωB97M(2)": -19.1, "CCSD(T)": -17.6}, "spread_across_methods_in_powers_of_ten": 2.9, "in_ωB97M-V": {"set_by": "the products' parting", "ΔH_kJ_per_mol": 474, "log10_of_the_prefactor_of_exp(−ΔH/RT)_per_s": 20.5}}}, "species": [{"species": "Ir(acac)(cod)", "name": "(acetylacetonato)(1,5-cyclooctadiene)iridium", "formula": "C13H19IrO2", "spin": "singlet", "spins_tried": ["singlet", "triplet"], "starts_relaxed": {"by the learned potential": 54, "by DFT, until clearly higher": 2}, "in_PBE0-D3(BJ)": {"bonds_to_the_centre": [{"ligand": "acac", "count": 1, "binds": "by 2 of its 2 possible donor atoms", "distances_Å": {"Ir–O": [2.039, 2.039]}, "sum_of_those_bonds'_orders": 0.74, "ligand's_intrinsic_charge_e": -0.48}, {"ligand": "cod", "count": 1, "binds": "by 4 of its 4 possible donor atoms", "distances_Å": {"Ir–C": [2.08, 2.08, 2.092, 2.093]}, "sum_of_those_bonds'_orders": 2.37, "ligand's_intrinsic_charge_e": -0.25}], "angles_degrees": {"O–Ir–O": [91], "O–Ir–cod": [135]}, "centre's_charge_e": {"intrinsic": 0.73, "Bader": 0.78}, "dipole_moment_D": 1.96, "highest_filled_level_eV": -5.6, "orbital_gap_eV": 4.29, "zero_point_energy_kJ_per_mol": 780.5, "entropy_at_298_K_J_per_mol_K": 527, "strongest_harmonic_infrared_bands_[cm⁻¹,km/mol]": [[1445, 123], [1581, 378], [1634, 573], [3020, 101], [3065, 106]], "atoms_Å": "Ir 0.000 0.000 0.000; C -3.052 0.036 3.045; C -2.430 0.123 1.685; O -1.172 -0.050 1.668; C -3.242 0.379 0.579; C -2.821 0.489 -0.748; C -3.833 0.770 -1.816; O -1.629 0.373 -1.168; H -2.601 0.791 3.693; H -4.130 0.179 3.020; H -2.824 -0.938 3.481; H -4.298 0.504 0.767; H -4.841 0.869 -1.419; H -3.556 1.688 -2.338; H -3.810 -0.037 -2.551; C 2.865 0.934 0.388; C 2.373 1.552 -0.924; C 1.197 0.804 -1.499; C 1.129 -0.600 -1.656; C 2.273 -1.532 -1.305; C 2.135 -2.077 0.119; C 1.426 -1.109 1.032; C 1.731 0.268 1.145; H 3.658 0.207 0.200; H 3.311 1.709 1.013; H 3.188 1.619 -1.655; H 2.046 2.578 -0.735; H 0.569 1.396 -2.163; H 0.450 -0.967 -2.421; H 2.294 -2.362 -2.014; H 3.224 -1.010 -1.429; H 3.114 -2.354 0.530; H 1.543 -2.995 0.095; H 0.946 -1.571 1.893; H 1.454 0.747 2.081"}}, {"species": "Ir(acac)", "name": "(acetylacetonato)iridium", "formula": "C5H7IrO2", "spin": "singlet", "spins_tried": ["singlet", "triplet", "quintet"], "starts_relaxed": {"by the learned potential": 38, "by DFT, until clearly higher": 3}, "in_PBE0-D3(BJ)": {"bonds_to_the_centre": [{"ligand": "acac", "count": 1, "binds": "by 2 of its 2 possible donor atoms", "distances_Å": {"Ir–O": [1.887, 1.887]}, "sum_of_those_bonds'_orders": 1.48, "ligand's_intrinsic_charge_e": -0.31}], "angles_degrees": {"O–Ir–O": [103]}, "centre's_charge_e": {"intrinsic": 0.31, "Bader": 0.53}, "dipole_moment_D": 2.48, "highest_filled_level_eV": -5.35, "orbital_gap_eV": 3.79, "zero_point_energy_kJ_per_mol": 297.9, "entropy_at_298_K_J_per_mol_K": 392, "strongest_harmonic_infrared_bands_[cm⁻¹,km/mol]": [[687, 45], [1444, 71], [1464, 74], [1550, 52], [1571, 272]], "atoms_Å": "Ir 0.000 0.000 0.000; C -3.133 1.361 -2.302; C -2.301 1.014 -1.110; O -1.164 0.491 -1.402; C -2.768 1.259 0.183; C -2.140 1.004 1.403; C -2.813 1.340 2.694; O -0.975 0.481 1.543; H -4.083 1.803 -2.012; H -3.323 0.464 -2.894; H -2.591 2.063 -2.940; H -3.749 1.708 0.247; H -2.928 0.437 3.298; H -3.792 1.784 2.531; H -2.195 2.036 3.264"}}, {"species": "cod", "name": "1,5-cyclooctadiene", "formula": "C8H12", "smiles": "C1=C\\CC/C=C\\CC/1", "spin": "singlet"}], "run_times": ["search over shapes, conformers and spins, with the learned potential OrbMol-v2, 3 runs (15 to 35 atoms): 30 to 649 s each on 4 vCPUs (AMD EPYC).", "PBE0-D3(BJ) relaxations and vibrations, in the DFT code (35 atoms): 521 s on 16 vCPUs (AMD EPYC).", "single points in four functionals, with PBE0's charges and bond orders, in the DFT code (35 atoms): 278 s on 16 vCPUs (AMD EPYC).", "PBE0-D3(BJ) relaxations and vibrations, in the DFT code, 2 runs (15 to 20 atoms): 44 to 631 s each on 8 vCPUs (AMD EPYC).", "single points in four functionals, with PBE0's charges and bond orders, in the DFT code, 2 runs (15 to 20 atoms): 51 to 753 s each on 8 vCPUs (AMD EPYC).", "PBE0 single points without and with spin–orbit coupling, in the DFT code (35 atoms): 32 s on 16 vCPUs (AMD EPYC).", "CCSD(T) in a triple-zeta basis, and MP2 in a quadruple-zeta one, in the DFT code (35 atoms): 134 s on one H200.", "PBE0 single points without and with spin–orbit coupling, in the DFT code, 2 runs (15 to 20 atoms): 7 to 37 s each on 8 vCPUs (AMD EPYC).", "CCSD(T) in a triple-zeta basis, and MP2 in a quadruple-zeta one, in the DFT code, 2 runs (15 to 20 atoms): 336 to 422 s each on 16 vCPUs (AMD EPYC).", "PBE0-D3(BJ) single points of the two unrelaxed fragments, in the DFT code (15 atoms): 57 s on 16 vCPUs (AMD EPYC)."]}